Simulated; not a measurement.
{"formula": "CdMnS2", "space_group": "P3m1", "property": "electric field gradients and quadrupole couplings", "method": {"name": "r²SCAN", "program": "dft", "known_error": "In our tests on 74 crystals, none a known magnet or with a U, 83 quadrupole couplings lay typically 10% from the measured ones, but small ones can be far off, and in four salts with nearly degenerate d orbitals Fe's Mössbauer splittings were mostly 1.6 to 3 times too large."}, "notes": ["The gradients are for atoms at rest. Vzz is the tensor's principal value of largest size. A coupling is the size of eQVzz/h, for the isotope's tabulated quadrupole moment Q (Stone, IAEA, INDC(NDS)-0833, 2021). A site's number counts its element's sites in the structure's order.", "The gradients are those of the magnetic state, whose order, uneven filling of the orbitals or slight distortion can give a site a gradient or an asymmetry that the structure's symmetry forbids. Where it makes a site's atoms differ, the largest is given. An NQR line leaves out the hyperfine field of that order, which would split it.", "The remaining notes are on the crystal's structure and ground state.", "r²SCAN can choose the wrong magnetic order, or give one to a crystal that really has none."], "caution": "The crystal's structure or ground state is in some doubt; see the notes after the results.", "values": {"sites": {"Cd": {"Vzz_1e21_V_per_m2": -0.132, "asymmetry": 0.42}, "Mn": {"Vzz_1e21_V_per_m2": -0.38, "asymmetry": 0.32, "Vzz_axis": "towards a neighbouring S", "isotope": "55Mn", "quadrupole_coupling_size_MHz": 3.0, "highest_NQR_line_MHz": 0.884}, "S1": {"Vzz_1e21_V_per_m2": 1.99, "asymmetry": 0.06, "isotope": "33S", "quadrupole_coupling_size_MHz": 3.34, "highest_NQR_line_MHz": 1.67}, "S2": {"Vzz_1e21_V_per_m2": -0.87, "asymmetry": 0.15, "isotope": "33S", "quadrupole_coupling_size_MHz": 1.47, "highest_NQR_line_MHz": 0.737}}}, "structure": {"cell": {"a": 4.047, "c": 6.617}, "sites": [["Cd", "1a", 0, 0, 0], ["Mn", "1b", "1/3", "2/3", 0.4921], ["S", "1a", 0, 0, 0.3847], ["S", "1b", "1/3", "2/3", 0.857]], "relaxed_in": "r²SCAN", "starting_structure": "a calculated one from the Materials Project"}, "ground_state": {"method": "r²SCAN", "program": "dft", "energy_above_hull_meV_per_atom": 19, "magnetic_order": "antiferromagnetic"}, "notes_on_the_results": {"notes": ["By Löwdin's projections, Mn's d orbitals hold 5.34 electrons, and dxy + dx²−y² − (dxz + dyz)/2 − dz² is −0.01, with z along the axis of Vzz. These counts move charge from anions to cations, so they compare only between sites with like neighbours, and to about 0.03 electron. A positive imbalance makes Vzz more positive, but uneven p orbitals, which aren't counted, often outweigh it.", "The remaining notes are on the crystal's structure and ground state.", "A non-collinear magnetic order, of which none was calculated, is likely to be lower.", "In its magnetic order, a distortion strains the crystal by up to 0.2% and shifts atoms by up to 0.01 Å, which is averaged out in the structure that is given.", "Without a U, the gap in r²SCAN of a compound with moments on an open d shell can be several times too narrow."]}, "run_times": {"this_property": ["r²SCAN single point with electric field gradients (16 atoms, 144 k-points, spin-polarised): 27 s on 16 vCPUs (AMD EPYC).", "r²SCAN single point (16 atoms, 144 k-points, spin-polarised): 1.7 min on 16 vCPUs (Intel Xeon).", "Together these used 34 vCPU-minutes."]}}